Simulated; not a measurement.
{"formula": "CuZnGaF6", "space_group": "P-31c", "property": "optical response and colour of a metal", "method": {"name": "r²SCAN", "program": "dft", "known_error": "In our tests on 21 metals, its reflectance near 633 nm missed the measured one by 4 percentage points in the median, but by 19 to 28 in copper, TiN and AuAl₂, and in an earlier test by 38 in VN."}, "notes": ["The spectrum is that of independent particles, without local fields or spin–orbit coupling. The free electrons' damping isn't calculated, but taken as 0.1 eV. The transitions between bands are smeared by 0.1 eV, and their lifetimes, which would smooth peaks and dips, are left out.", "A reflectance is a flat surface's at normal incidence, and the colour is that of its mirror reflection in daylight. They and ε are means over polarisations. The film is free-standing and has that mean ε, and the sunlight is AM1.5G. The sphere is far smaller than the wavelength, and a value for a range is a mean over photon energy.", "Correlation, which makes the electrons of a narrow d band heavier, is left out, so the real plasma energies are probably lower.", "The remaining notes are on the crystal's structure and ground state.", "r²SCAN puts Cu's and Ag's filled d levels too high, so such a compound's gap is typically 1 to 2 eV too narrow, and can close."], "caution": "Some of these results are doubtful; see the notes after them.", "values": {"unscreened_plasma_energy_of_free_electrons_eV": null, "polarisation_of_plasmon_and_onset": "none, as they are those of the mean ε", "lowest_plasmon_eV": null, "interband_onset_eV": 7.08, "reflectance_percent": {"450 nm": 5, "550 nm": 5, "633 nm": 6, "650 nm": 6}, "permittivity_at_633_nm": {"ε1": 2.6, "ε2": 0.43}, "interband_ε2": {"0.5 eV": 0.57, "0.75 eV": 0.54, "1 eV": 0.5, "1.25 eV": 0.47, "1.5 eV": 0.44, "2 eV": 0.44, "3 eV": 0.31, "5 eV": 0.24}, "colour_CIELAB": {"L*": 28, "a*": 1, "b*": 1, "C*": 2}, "sunlight_absorbed_by_an_opaque_piece_percent": 94, "daylight_through_a_10_nm_film_percent": 95, "width_of_hyperbolic_range_eV": 0.0, "absorption_of_a_small_sphere_in_water_um2_per_um3": {"400 to 700 nm": 2.7, "700 to 1350 nm": 1.8}, "mean_interband_ε2_from_800_to_2500_nm": 0.5}, "structure": {"cell": {"a": 5.198, "c": 9.182}, "sites": [["Cu", "2b", 0, 0, 0], ["Zn", "2c", "1/3", "2/3", 0.25], ["Ga", "2d", "2/3", "1/3", 0.25], ["F", "12i", 0.0193, 0.3691, 0.6363]], "relaxed_in": "r²SCAN", "starting_structure": "a calculated one from the Alexandria database"}, "ground_state": {"method": "r²SCAN", "program": "dft", "energy_above_hull_meV_per_atom": 118, "magnetic_order": "none"}, "notes_on_the_results": {"notes": ["In this method it is a semimetal, whose few free carriers depend on how the Fermi level is smeared. Their plasma energy comes out about 0.3 eV, which is too rough to count as a value, and the plasmon gets none either.", "The mean ε₂ of the transitions between bands first reaches 1 at 7.08 eV.", "Between 0.5 and 5 eV, a small sphere of it in water absorbs with its most prominent peak at 4.48 eV, where its cross-section for each volume is 4.6 μm² per μm³ and ε is 2.4 + 0.36i for the polarisation that absorbs most. The sphere's plasmon needs ε₁ near −3.5 and a small ε₂."]}, "run_times": {"this_property": ["r²SCAN single point with independent-particle optics (18 atoms, 405 k-points, 157 bands, k·p interpolation between the k-points): 48 s on 16 vCPUs (AMD EPYC)."]}}